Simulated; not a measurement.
{"film": "amorphous In–Ga–Zn oxide (In:Ga:Zn = 1:3:2)", "defect": "one H in an oxygen vacancy", "method": "Plane-wave PAW DFT in VASP 6.6.1, with the potentials In_d, Ga_d_GW, Zn, O and H, at 450 eV, in a periodic amorphous cell of about 72 metal atoms, made self-consistent at the one k-point (¼, ¼, ¼). Each run begins with a rough one in PBEsol, which in a charged cell gives a BRMIX warning, as it starts from neutral atoms. Every run is a single point at a structure that r²SCAN relaxed in our DFT code, in a cell that a learned potential had quenched. A defect's structure is a minimum from a search about one site. It needn't be the lowest there, nor its charge the stable one. The cell has one defect for about 100 O, and a uniform background cancels any charge. Its O are matched to the perfect film's by the least movement, which also names any vacant site, and a distance from the defect is from the nearest of that site and its H. r²SCAN and LAK are meta-GGAs, and HSE06 is a screened hybrid. A quadrupole coupling, as NMR sees it, is C_Q = eQV_zz/h, where V_zz is the largest principal value in size of the electric field gradient at the nucleus, with the atoms at rest and no spin. η is that tensor's asymmetry, from 0 to 1, and near 1 the sign of C_Q means little. Q is 2.85783 for ²H, −25.58 for ¹⁷O, 772 for ¹¹⁵In, 107 for ⁷¹Ga and 122 for ⁶⁷Zn, in mb (Pyykkö, Mol. Phys. 116, 1328, 2018), the last good to 8%. The cores are frozen, so their polarisation is left out. The atoms described are any H, any hydroxyl's O, the nearest metal to any H on metal and, where electrons are trapped, the nearby metal or pair of metals whose spheres gain most s electrons in r²SCAN. Beside an H, those must also match the metals that hold the electrons in our DFT code. If that leaves no O or no metal, the most changed one is added, which is that within 4 Å whose 1s level the defect moves most, up or down. In, Ga and Zn count as bonded to O within 2.65, 2.35 and 2.5 Å, and to H within 2.45, 2.2 and 2.25, and H to O within 1.3.", "film's_making": "The film is modelled by 8 cubic, periodic and stoichiometric cells of 168 atoms, with no surface and no hydrogen of their own. A learned potential cooled each from a melt, at 10 K/ps from 1,900 to 700 K, at no pressure. r²SCAN relaxed the cells to zero pressure, though a cube keeps a shear stress of about 1 GPa, and aged them: it put a vacancy (neutral, and +2) or a proton at each O, or a hydride beside each metal atom, relaxed, undid that and relaxed again, and kept any form that was over 0.04 eV lower with no O–O or metal–metal bond. A wider search can still find lower ones. A sputtered or ALD film isn't made so, and its structure may differ.", "known_errors": "Against PySCF's r²SCAN with all electrons in 11 small molecules, the gradients at In, Ga and Zn were on average 10 to 12% too small with the usual potentials, and 2 to 4% with semicore ones, which free the next s and p shells. With either they were about 4% too small at O, and 3% too large at H. In four cells of amorphous InGaZnO₄, semicore potentials raised In's by 10%, Ga's by 9% and Zn's by 4%. No value here is corrected for that. In five defects' cells with the usual potentials, a cutoff of 600 eV or four k-points moved an element's in r²SCAN by under 1% on average. No larger cell was tried, and no second code has repeated a film.", "lab_check": "Against seven measured couplings of Zn, Ga and O in crystalline oxides and hydroxides, r²SCAN's median miss was 20%, which misses our bar of 15%, LAK's 20% and HSE06's 18%. r²SCAN's were 20 to 26% too small at three Ga, 43% at the one Zn, and up to 17% too large at three O. With semicore potentials, which we tried afterwards, its median miss was 18%. We found none at In or H, or in a film.", "series": "Quadrupole couplings: single H atoms in oxygen vacancies in amorphous In–Ga–Zn oxide (In:Ga:Zn = 1:3:2)", "cell": {"name": "cell 6, site 122", "atoms_with_no_defect": "In12 Ga36 Zn24 O96", "side_Å": 12.77, "film's_density_g/cm³": 5.48}, "charge": "−1", "hydrogen_is": "H on metal", "metals_about_the_vacant_site_in_the_perfect_film": "Ga2Zn2", "atoms_within_4_Å_of_the_defect_or_described_below,_by_their_numbers_in_this_cell,_xyz_in_Å": "the vacant site: 0.07 -0.50 -0.35; H 167: 0.00 0.00 0.00; Ga 34: 1.55 0.39 -0.01; Zn 50: -1.82 0.00 0.74; O 84: -0.38 -1.78 -2.14; Ga 21: 0.08 -2.85 -0.69; O 135: 0.48 -2.46 1.10; O 115: 2.77 -1.01 0.11; O 112: 1.86 1.68 1.32; O 81: -1.34 1.37 2.11; O 108: 1.93 1.66 -1.34; O 160: -2.88 -1.13 -0.33; Zn 54: 0.43 1.17 2.82; O 94: -2.70 1.56 -0.30; O 83: -1.91 -1.51 2.15; Zn 66: -2.43 -1.55 -2.16; Ga 13: -1.78 2.67 0.80; O 88: 0.66 -0.68 3.42; O 142: 0.32 0.69 -3.71; Ga 44: -0.27 -2.17 2.82; Ga 24: 0.63 -1.79 -3.68; O 105: -0.58 3.57 -0.16; O 120: -1.42 -3.83 -0.37; O 137: 1.68 -3.77 -0.94; Zn 60: -1.44 1.36 -3.23; Zn 69: -2.79 -2.80 0.80; In 5: 2.48 -3.19 1.07; Ga 42: 1.39 2.06 -3.05; Zn 48: 2.39 3.18 -0.14; Zn 61: -1.27 3.52 -2.12", "about_this_form": ["Its H is bonded as at charge +1, and metals nearby trap the two further electrons. Except in Ga-rich films with no In, such forms nearly always lie over their site's form at +1 in HSE06, even with the Fermi level at the conduction edge."], "nuclei": [{"nucleus": "²H of atom 167", "is": "an H on metal", "neighbours_(and_how_many_O_each_metal_has)": "Ga at 1.60 Å (3 O), Zn at 1.96 Å (4 O); nearest O at 2.74 and 2.81 Å", "C_Q_MHz": {"r²SCAN": 0.082, "LAK": 0.085, "HSE06": 0.084}, "η": {"r²SCAN": 0.07, "LAK": 0.07, "HSE06": 0.07}}, {"nucleus": "¹⁷O of atom 94", "is": "the most changed O within 4 Å", "neighbours_(and_how_many_O_each_metal_has)": "Ga at 1.82 Å (4 O), Zn at 2.07 Å (4 O), Zn at 2.15 Å (5 O), In at 2.22 Å (5 O)", "from_the_defect_Å": 3.13, "in_the_perfect_film": "Ga at 1.93 Å (4 O), Zn at 2.03 Å (5 O), Zn at 2.10 Å (4 O), In at 2.22 Å (5 O)", "moved_from_there_Å": 1.41, "in_the_perfect_film_in_r²SCAN": {"C_Q_MHz": -2.82, "η": 0.51}, "C_Q_MHz": {"r²SCAN": -3.28, "LAK": -3.15, "HSE06": -3.47}, "η": {"r²SCAN": 0.82, "LAK": 0.85, "HSE06": 0.83}}, {"nucleus": "⁷¹Ga of atom 34", "is": "the nearest metal to an H on metal", "neighbours": "O at 1.86, 1.87 and 1.89 Å; H at 1.60 Å; nearest metal Zn at 2.92 Å", "from_the_defect_Å": 1.6, "in_the_perfect_film": "O at 1.84, 1.85, 1.87 and 1.87 Å; nearest metal Zn at 2.91 Å", "moved_from_there_Å": 0.14, "in_the_perfect_film_in_r²SCAN": {"C_Q_MHz": 19.0, "η": 0.29}, "C_Q_MHz": {"r²SCAN": 14.5, "LAK": 14.5, "HSE06": 14.9}, "η": {"r²SCAN": 0.58, "LAK": 0.57, "HSE06": 0.54}}, {"nucleus": "⁶⁷Zn of atom 60", "is": "a metal with a share of the trapped electrons", "neighbours": "O at 1.94 and 1.98 Å; nearest metal Zn at 2.43 Å", "from_the_defect_Å": 3.74, "in_the_perfect_film": "O at 1.97, 2.03, 2.11, 2.16 and 2.20 Å; nearest metal Zn at 2.63 Å", "moved_from_there_Å": 1.62, "s_electrons_gained_in_r²SCAN": 0.21, "in_the_perfect_film_in_r²SCAN": {"C_Q_MHz": 15.6, "η": 0.65}, "C_Q_MHz": {"r²SCAN": 43.8, "LAK": 44.6, "HSE06": 44.7}, "η": {"r²SCAN": 0.27, "LAK": 0.3, "HSE06": 0.31}}, {"nucleus": "⁶⁷Zn of atom 61", "is": "a metal with a share of the trapped electrons", "neighbours": "O at 1.94, 1.99 and 2.08 Å; nearest metal Zn at 2.43 Å", "from_the_defect_Å": 4.3, "in_the_perfect_film": "O at 1.90, 1.93, 1.98 and 2.10 Å; nearest metal Ga at 2.81 Å", "moved_from_there_Å": 0.37, "s_electrons_gained_in_r²SCAN": 0.06, "in_the_perfect_film_in_r²SCAN": {"C_Q_MHz": 24.7, "η": 0.44}, "C_Q_MHz": {"r²SCAN": -14.5, "LAK": -14.9, "HSE06": -14.9}, "η": {"r²SCAN": 0.83, "LAK": 0.88, "HSE06": 0.91}}], "other_atoms_within_4_Å": {"columns": "the atom (and its neighbours), its distance from the defect in Å, C_Q in MHz in the perfect film in r²SCAN, the same here in r²SCAN, LAK and HSE06, and η here in r²SCAN", "rows": ["Zn 50 (4 O and 1 H, was 4 O) 1.96 22.0 39.7 40.2 39.8 0.61", "O 84 (Ga2Zn, was Ga2Zn2) 2.25 4.08 5.78 5.42 5.93 0.49", "Ga 21 (4 O, was 5 O) 2.38 9.2 21.4 21.3 22.1 0.06", "O 135 (InGa2, was InGa2Zn) 2.48 -2.49 4.91 4.64 5.08 0.83", "O 115 (InGa2) 2.79 5.14 4.85 4.48 5.11 0.66", "O 112 (GaZn3) 2.83 2.61 2.51 2.38 2.62 0.69", "O 81 (Ga2Zn2, was GaZn2) 2.85 -3.47 1.21 1.21 1.25 0.81", "O 108 (Ga2Zn) 2.87 4.54 4.71 4.43 4.87 0.67", "O 160 (GaZn3) 3.02 3.46 2.48 2.43 2.54 0.74", "Zn 54 (4 O) 3.09 22.6 22.1 22.6 22.6 0.63", "O 83 (Ga2Zn2) 3.25 1.88 1.92 1.85 2.04 0.70", "Zn 66 (4 O) 3.26 -22.1 11.6 11.8 12.0 0.56", "Ga 13 (4 O) 3.31 -20.2 -19.7 -19.7 -20.6 0.87", "O 88 (InGaZn) 3.55 6.60 6.53 6.11 6.76 0.25", "O 142 (Ga2Zn) 3.56 4.68 -2.62 -2.49 -2.78 0.88", "Ga 44 (5 O) 3.58 -16.4 -13.5 -13.6 -14.1 0.18", "Ga 24 (4 O) 3.61 -17.6 -19.5 -19.7 -20.3 0.63", "O 105 (Ga2Zn) 3.62 3.91 4.41 4.08 4.60 0.15", "O 120 (InGaZn2) 3.66 4.30 3.42 3.25 3.54 0.55", "O 137 (InGa2Zn, was InGaZn) 3.70 -3.63 3.16 3.05 3.12 0.76", "Zn 69 (5 O) 3.85 -9.0 -15.0 -15.3 -15.3 0.79", "In 5 (6 O) 3.89 177 223 222 235 0.33", "Ga 42 (4 O) 3.93 6.9 5.4 5.3 5.7 0.78", "Zn 48 (4 O) 3.98 23.7 24.2 24.7 24.6 0.78"]}, "run_times": ["r²SCAN ground state, with core levels and field gradients, in VASP, 2 runs (168 atoms): 915 to 1,169 s each on 16 vCPUs (AMD EPYC).", "LAK ground state, with core levels and field gradients, in VASP (168 atoms): 1,068 s on 16 vCPUs (AMD EPYC).", "HSE06 ground state, with core levels and field gradients, in VASP (168 atoms): 2,282 s on 16 vCPUs (AMD EPYC)."]}